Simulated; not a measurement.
{"formula": "Ca(N3)2", "space_group": "Fddd", "property": "surface energy and band edges", "of": {"face": "(0 1 1)", "termination": "N, with N at 0.52 Å, N at 1.08 Å and Ca at 1.52 Å beneath it as cut"}, "method": {"name": "r²SCAN on a slab, with HSE06 for the band edges that are marked so", "program": "dft", "known_error": "In our tests on ten faces, ionisation energies were on average 0.4 eV off in HSE06 and 0.8 in r²SCAN, and up to 1.1 and 1.7 too low (MgO), and seven faces' affinities 0.3 and 0.4 eV off on average, and up to 0.9 and 1.2; the surface energy is untested."}, "notes": ["The band edges are the crystal's own, and leave out the face's states in the gap.", "The cut breaks 8.6 Ca–N (2.53 Å) bonds per nm², for the two new faces together.", "The slab is bare and stoichiometric. A learned potential (PET-OMat) chose its cut and starting positions, from which r²SCAN relaxed it, with its middle held. A reconstruction may have been missed.", "The remaining notes are on the crystal's structure and ground state.", "r²SCAN makes azides too stable beside N₂. So an azide can seem stable though the real one would release energy by giving off N₂.", "The gap in r²SCAN is typically 20 to 30% too narrow, by our tests."], "caution": "The crystal's structure or ground state is in some doubt; see the notes after the results.", "structure": {"origin_choice": 2, "cell": {"a": 5.909, "b": 11.049, "c": 11.28}, "sites": [["Ca", "8a", 0.125, 0.125, 0.125], ["N", "16g", 0.125, 0.125, 0.4994], ["N", "32h", 0.0261, 0.3065, 0.9986]], "relaxed_in": "r²SCAN", "starting_structure": "a calculated one from the Materials Project", "slab": {"atoms": 70, "thickness_A": 19.7, "surface_cell": {"a": 5.91, "b": 7.89, "gamma": 90.0}}}, "values": {"surface_energy_J_per_m2": 0.24, "ionisation_energy_eV": 6.82, "electron_affinity_eV": 2.92, "ionisation_energy_hse06_eV": 7.33, "electron_affinity_hse06_eV": 2.56, "gap_at_face_eV": 3.72, "filled_surface_states_above_valence_top_eV": 0.18, "tensile_surface_stress_averaged_over_directions_N_per_m": 0.8, "outer_atoms_move_out_from_slab_middle_A": {"N": -0.1}}, "ground_state": {"method": "r²SCAN", "program": "dft", "energy_above_hull_meV_per_atom": 86, "magnetic_order": "none"}, "notes_on_the_results": {"notes": ["The remaining notes are on the crystal's structure and ground state.", "Learned potentials relaxed some other structures of this formula and put them higher, and DFT didn't calculate them, so one may still be lower."]}, "run_times": {"this_property": ["The learned potential PET-OMat, first guess at the structure, which DFT may not use (14 atoms): 9 s on 4 vCPUs (AMD EPYC).", "The learned potential PET-OMat, screening and relaxations of candidate slabs, 3 runs (at most 128 atoms): from 2.0 min (1 face) to 6.8 min (13 faces) on 16 vCPUs, summing to 11 min.", "r²SCAN relaxation in a fixed cell (42 atoms, 9 k-points, cell with vacuum, 6 steps): 57 s on 4 vCPUs (Intel Xeon Platinum 8488C).", "r²SCAN relaxation in a fixed cell, 5 runs (9 k-points, cell with vacuum): from 11 s (28 atoms, 6 steps) to 18 s (42 atoms, 6 steps) on 16 vCPUs (AMD EPYC), summing to 71 s.", "r²SCAN single point, 9 runs: from 6 s (14 atoms, 80 k-points) to 20 s (42 atoms, 12 k-points, cell with vacuum) on 4 vCPUs, summing to 2.0 min.", "r²SCAN single point, 3 runs (cell with vacuum): from 18 s to 24 s (both of those: 42 atoms, 16 k-points) on 16 vCPUs (AMD EPYC), summing to 64 s.", "r²SCAN single point with band energies, 3 runs (cell with vacuum): from 24 s (42 atoms, 16 k-points, bands at 29 k-points) to 64 s (70 atoms, 12 k-points, bands at 22 k-points) on 16 vCPUs (AMD EPYC), summing to 1.9 min.", "r²SCAN single point with band energies (14 atoms, 45 k-points, bands at 1 k-point): 5 s on 4 vCPUs (AMD EPYC).", "HSE06 single point with band energies (14 atoms, 45 k-points, bands at 4 k-points): 18 s on 16 vCPUs (AMD EPYC).", "HSE06 single point, 3 runs (6 k-points, cell with vacuum): from 97 s (28 atoms) to 6.7 min (42 atoms) on 16 vCPUs (AMD EPYC), summing to 10 min.", "Together these used 7.1 vCPU-hours.", "These runs were for 3 cuts of its faces together."]}}